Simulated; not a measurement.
{"formula": "Sc6CP2S3", "space_group": "C2/m", "property": "plasma frequency and Fermi velocity", "method": {"name": "r²SCAN", "program": "The DFT code and BoltzTraP2 26.3.1", "known_error": "In our tests on 28 metals, its plasma frequencies missed the measured ones by 13% in the median and were mostly too high, most of all in the magnets Fe and FeSn, at 1.7 and 2.6 times the measured."}, "notes": ["BoltzTraP2 interpolated the bands from 791 irreducible k-points. The sums over the Fermi surface are at 300 K, without spin–orbit coupling. The plasma frequency is Drude's, unscreened. All electrons are taken to have one mean free path λ, which isn't calculated. Correlations that make electrons heavier are left out."], "structure": {"cell": {"a": 16.038, "b": 3.622, "c": 7.383, "beta": 103.7}, "sites": [["Sc", "4i", 0.1483, 0, 0.0766], ["Sc", "4i", 0.1655, 0, 0.5788], ["Sc", "4i", 0.4992, 0, 0.7853], ["C", "2a", 0, 0, 0], ["P", "4i", 0.3336, 0, 0.6683], ["S", "2c", 0, 0, 0.5], ["S", "4i", 0.3324, 0, 0.1645]], "relaxed_in": "r²SCAN", "starting_structure": "a calculated one from the Alexandria database"}, "values": {"plasma_frequency_eV": 3.95, "rms_fermi_velocity_1e5_m_per_s": 5.98, "resistivity_times_mean_free_path_1e-16_ohm_m2": 19.4, "lowest_plasma_frequency_eV": 3.52, "highest_plasma_frequency_eV": 4.32, "resistivity_times_mean_free_path_along_best_axis_1e-16_ohm_m2": 16.8, "resistivity_times_mean_free_path_along_worst_axis_1e-16_ohm_m2": 23.2}, "ground_state": {"method": "r²SCAN", "program": "dft", "energy_above_hull_meV_per_atom": 23, "magnetic_order": "none"}, "notes_on_the_results": {"notes": ["The plasma frequency is 4.32 eV along b, 3.96 at 20° from the normal to the ab plane and 3.52 at 20° from a, with a root mean square of 3.95. On their own k-mesh, these sums have 0.29 states per eV and atom at the Fermi level.", "The resistivity times λ is 16.8 × 10⁻¹⁶ Ω m² along b, 19.2 at 23° from the normal to the ab plane and 23.2 along [10−1], with a harmonic mean of 19.4."]}, "run_times": {"this_property": ["r²SCAN single point with band energies, 5 runs (12 atoms, 240 k-points): from 8 s (bands at 112 k-points) to 44 s (bands at 791 k-points) on 16 vCPUs (AMD EPYC), summing to 97 s.", "BoltzTraP2, band interpolation and Boltzmann transport, 3 runs (12 atoms, 3 bands): from 3 s (112 irreducible k-points) to 5 s (791 irreducible k-points) on 4 vCPUs (AMD EPYC), summing to 11 s.", "Together these used 27 vCPU-minutes."]}}